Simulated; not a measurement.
{"film": "amorphous SiO₂", "guest": "Cu", "charge": "+1", "method": "Plane-wave PAW DFT in our DFT code, at Γ, in fixed periodic cells with one added atom of the guest. Many starts were proposed by a learned potential, and r²SCAN found every structure here, with a cutoff of 330 eV, coarse grids and a held total spin. Energies are single points at those structures, with a free spin and the program's search for lower electronic states, in r²SCAN, r²SCAN+rVV10 and PBEsol at 570 eV, and in HSE06 and DD-PBE0 at 510 eV. (The cutoffs are smooth, and the program's warnings quote their upper ends, 10% higher.) Another method may prefer another site, spin or path than r²SCAN's. DD-PBE0 is PBE0 with 1/ε∞ of exact exchange, here 0.47. A full shell with a wide gap was tested for a magnetic state only in r²SCAN. There is no spin–orbit coupling, and no thermal or zero-point term. A cell's highest filled and lowest empty Kohn–Sham levels are given where they lie at the guest, shifted for its images, which can put them outside the gap.", "cells": "The film is modelled by 6 periodic cells, with no surface, which were chosen from 12 for a low energy, a wide gap and few dangling bonds. First the learned potential PET-MAD-S 1.6 quenched them from the melt at a median rate of about 80 K/ps, with springs to keep hot anions from pairing. r²SCAN, in an earlier build of our DFT code, then aged each by keeping whichever of over 100 local disturbances lowered it, and r²SCAN+rVV10 relaxed it to zero stress. This record uses 4 of them.", "check_against_measurements": "This missed its check. In SiO₂, r²SCAN's barriers of Na⁺ and Cu⁺ are 32% and 19% under those from transit times in thermal oxide: 0.66 eV (Stagg, Appl. Phys. Lett., 1977) and 0.93 ± 0.2 eV (Shacham-Diamand et al., J. Electrochem. Soc., 1993, where the charge is our assumption). Ag⁺'s and Cs⁺'s are 56% and 35% under measurements that may include an ion's injection or its release from a trap.", "known_errors": "Cells' barriers scatter by a median 21% of their mean. A missed chain leaves a barrier too high, and a missed site too low. Searched twice as hard from another seed, 11 barriers under 2.8 eV moved by a mean of 7% (37% at worst). Higher ones are usually too high: 11 moved by a mean of 12% (39% at worst), mostly downwards. The RPA, at r²SCAN's structures, differed from 113 full shells' barriers by a mean of 4%, and VASP's r²SCAN from 14 barriers by 1%. In cells four times as large, 9 barriers at charge +1 moved by a mean of 1.4%, and 3 other saddles weren't found again. Real films have rarer and deeper traps, and other defects, than a few small cells do.", "film_alone": {"atoms_in_a_cell": {"O": 72, "Si": 36}, "density_g_per_cm3": 2.24, "r²SCAN_permittivity_at_Γ_as_a_median_of_three_cells": {"static": 3.82, "optical": 2.14}, "gap_at_Γ_eV": {"r²SCAN": 6.39, "r²SCAN+rVV10": 6.27, "PBEsol": 5.66, "HSE06": 7.5, "DD-PBE0": 10.58}}, "definitions": "A cell's barrier is the highest top on the lowest chain of hops found that takes the guest from its lowest site to a site at least 10 Å away, and counts from the lowest site. The search, in r²SCAN, pulled the guest from the low sites in many directions, ran elastic bands between some of them, converged the saddles that mattered, and relaxed to both sides of each. The other methods were run only at the first site and r²SCAN's one or two highest tops, so they can miss their own highest. It's that atom's own barrier, with no field and no other defect. The charge is the whole cell's, and the barrier has no correction for its images. The film's strain energy is that of its atoms as they stand, with the guest taken away, over the untouched film. Its lasting change compares the last site with the first, each emptied and relaxed. Two of the film's atoms count as bonded up to 0.33 Å over their covalent radii's sum, unless both are Si, Ge, B or P and they share two or more N, O or C neighbours. A bond is listed as broken or made only if their distance also changes by over 0.5 Å, and a metal's contacts with metals, Si or Ge aren't listed.", "this_charge's_mean_energy_over_the_stablest_at_mid-gap_eV": {"r²SCAN": 0.0, "HSE06": 0.0}, "mean_barrier_eV": {"r²SCAN": 0.75, "r²SCAN+rVV10": 0.75, "PBEsol": 0.78, "HSE06": 0.61, "DD-PBE0": 0.56}, "methods_spread_percent_of_r²SCAN's": 29, "methods_agree_on_the_cells'_order": false, "rates": {"about": "log₁₀ of the rate a second of such a move, from each method's mean barrier, with an assumed prefactor of 10¹³ a second, no field, and the film and the charge unchanged. An error of 0.2 eV is 1.5 powers of ten at 400 °C.", "100 °C": {"r²SCAN": 2.9, "r²SCAN+rVV10": 2.9, "PBEsol": 2.5, "HSE06": 4.8, "DD-PBE0": 5.4, "r²SCAN's_slowest_and_fastest_cells": [0.5, 4.7]}, "400 °C": {"r²SCAN": 7.4, "r²SCAN+rVV10": 7.4, "PBEsol": 7.2, "HSE06": 8.4, "DD-PBE0": 8.8, "r²SCAN's_slowest_and_fastest_cells": [6.1, 8.4]}}, "by_cell": {"cell 1": {"search": "276 pulls and 13 bands met 66 sites and 35 converged saddles, in 7,067 force calls, of which the last 3,695 gained little or nothing.", "barrier_eV": {"r²SCAN": 0.63, "r²SCAN+rVV10": 0.61, "PBEsol": 0.7, "HSE06": 0.54, "DD-PBE0": 0.5, "RPA on r²SCAN's orbitals, at Γ only, with a screening cutoff of 400 eV": 0.54}, "r²SCAN": {"lowest_site": {"film's_bonds_changed": "none", "neighbours_Å": "O 1.86, O 1.87", "guest's_Bader_charge_e": 0.73, "cell's_moment_μB": 0, "highest_filled_level": {"over_the_film's_valence_edge_eV": 0.81, "share_on_the_guest": 0.87}, "film's_strain_energy_eV": 0.59, "atoms_within_3.6_Å_of_the_guest_xyz": "O 1.37 -0.63 -1.08; O -1.17 0.45 1.39; O 1.07 -0.37 2.53; Si -0.23 0.57 2.80; O 1.42 -2.36 0.85; Si 1.76 -2.22 -0.71; Si -2.57 1.20 0.88; O -2.07 2.18 -0.32; Si 2.12 0.33 -2.21; O 2.14 1.77 -1.47; Si 1.85 -1.80 2.33"}, "highest_top": {"distance_from_the_lowest_site_Å": 9.5, "film's_bonds_changed_since_then": "none", "neighbours_Å": "O 2.07, O 2.21, O 2.47", "guest's_Bader_charge_e": 0.79, "cell's_moment_μB": 0, "highest_filled_level": {"over_the_film's_valence_edge_eV": 1.27, "share_on_the_guest": 0.92}, "lowest_empty_level": {"over_the_film's_valence_edge_eV": 4.36, "share_on_the_guest": 0.49}, "film's_strain_energy_eV": 0.67, "atoms_within_3.6_Å_of_the_guest_xyz": "O 0.46 1.90 -0.66; O -0.93 -0.23 1.99; O 1.22 -2.15 0.04; O 1.10 1.31 1.94; Si 0.53 0.03 2.70; Si 2.11 2.08 -0.76; O 1.43 -1.25 2.46; O 2.82 0.69 -1.15; O -1.73 2.00 -1.84; O -3.03 -0.25 -1.27; Si -0.69 3.01 -1.18; Si 1.68 -2.58 1.59"}, "hops": [{"top_eV": 0.51, "neighbours_at_the_top_Å": "O 2.06, O 2.11, O 2.29, O 2.36", "next_site_eV": 0.2, "neighbours_there_Å": "O 1.95, O 1.96", "guest_moves_Å": 4.0, "film's_largest_move_Å": 0.3, "lesser_sites_passed": 2}, {"top_eV": 0.55, "neighbours_at_the_top_Å": "O 1.89, O 1.97, O 2.25", "next_site_eV": 0.18, "neighbours_there_Å": "O 1.93, O 1.97, O 2.45", "guest_moves_Å": 3.9, "film's_largest_move_Å": 0.3, "lesser_sites_passed": 3}, {"top_eV": 0.53, "neighbours_at_the_top_Å": "O 2.05, O 2.21, O 2.33", "next_site_eV": 0.13, "neighbours_there_Å": "O 1.90, O 1.90", "guest_moves_Å": 2.3, "film's_largest_move_Å": 0.3}, {"top_eV": 0.42, "neighbours_at_the_top_Å": "O 2.10, O 2.14, O 2.28, O 2.29", "next_site_eV": 0.1, "neighbours_there_Å": "O 1.90, O 1.93", "guest_moves_Å": 3.9, "film's_largest_move_Å": 0.3, "lesser_sites_passed": 2}, {"top_eV": 0.49, "neighbours_at_the_top_Å": "O 1.97, O 2.15, O 2.35", "next_site_eV": 0.08, "neighbours_there_Å": "O 1.84, O 1.89, O 2.51", "guest_moves_Å": 3.5, "film's_largest_move_Å": 0.3, "lesser_sites_passed": 2}, {"top_eV": 0.63, "neighbours_at_the_top_Å": "O 2.07, O 2.21, O 2.47", "next_site_eV": 0.37, "neighbours_there_Å": "O 1.94, O 1.95, O 2.40", "guest_moves_Å": 3.2, "film's_largest_move_Å": 0.8, "lesser_sites_passed": 1}], "film's_bonds_changed_at_the_end": "none", "lasting_change_in_the_film_eV": 0.0}}, "cell 2": {"search": "252 pulls and 14 bands met 60 sites and 23 converged saddles, in 5,774 force calls, of which the last 3,676 gained little or nothing.", "barrier_eV": {"r²SCAN": 0.61, "r²SCAN+rVV10": 0.61, "PBEsol": 0.63, "HSE06": 0.55, "DD-PBE0": 0.46}, "r²SCAN": {"lowest_site": {"film's_bonds_changed": "none", "neighbours_Å": "O 1.88, O 1.91", "guest's_Bader_charge_e": 0.73, "cell's_moment_μB": 0, "highest_filled_level": {"over_the_film's_valence_edge_eV": 0.82, "share_on_the_guest": 0.87}, "film's_strain_energy_eV": 0.57, "atoms_within_3.6_Å_of_the_guest_xyz": "O 1.01 -1.06 -1.17; O -0.94 1.26 1.08; O 0.72 -0.18 2.48; Si -0.34 1.05 2.65; Si -1.36 2.59 0.10; Si 2.67 -1.07 -0.88; Si 0.13 -1.93 -2.32; O -2.04 2.02 -1.25; O 3.17 0.36 -0.40; O -0.90 -0.94 -3.00; O 0.03 3.27 -0.37; O -0.71 -3.04 -1.52"}, "highest_top": {"distance_from_the_lowest_site_Å": 9.9, "film's_bonds_changed_since_then": "none", "neighbours_Å": "O 2.03, O 2.25, O 2.41, O 2.54", "guest's_Bader_charge_e": 0.77, "cell's_moment_μB": 0, "highest_filled_level": {"over_the_film's_valence_edge_eV": 1.32, "share_on_the_guest": 0.9}, "lowest_empty_level": {"over_the_film's_valence_edge_eV": 4.39, "share_on_the_guest": 0.44}, "film's_strain_energy_eV": 0.48, "atoms_within_3.6_Å_of_the_guest_xyz": "O -0.02 2.03 0.10; O -0.39 -0.28 -2.19; O -2.33 -0.10 0.62; O 0.06 -2.43 -0.75; Si -0.85 -1.82 -1.96; Si 0.50 2.64 -1.37; Si -0.62 2.53 1.59; O 0.62 -2.45 1.73; O 2.71 -1.08 0.94; O 0.24 1.67 2.66; Si -2.76 -1.60 0.14; Si -0.38 -3.14 0.68; O 1.89 1.93 -1.81; O -2.37 -1.80 -1.41; O -1.87 -2.64 1.01; O -0.62 2.26 -2.48; Si -1.02 0.88 -3.21; O -2.18 2.14 1.77; O 3.16 -0.31 -1.60"}, "hops": [{"top_eV": 0.59, "neighbours_at_the_top_Å": "O 2.02, O 2.21, O 2.40", "next_site_eV": 0.47, "neighbours_there_Å": "O 2.10, O 2.11, O 2.18", "guest_moves_Å": 2.9, "film's_largest_move_Å": 0.2, "lesser_sites_passed": 2}, {"top_eV": 0.55, "neighbours_at_the_top_Å": "O 2.02, O 2.21, O 2.33", "next_site_eV": 0.18, "neighbours_there_Å": "O 1.96, O 2.03, O 2.44", "guest_moves_Å": 3.6, "film's_largest_move_Å": 0.3, "lesser_sites_passed": 1}, {"top_eV": 0.56, "neighbours_at_the_top_Å": "O 1.94, O 2.04, O 2.36, O 2.54", "next_site_eV": 0.26, "neighbours_there_Å": "O 1.89, O 1.93, O 2.33", "guest_moves_Å": 3.5, "film's_largest_move_Å": 0.2, "lesser_sites_passed": 1}, {"top_eV": 0.4, "neighbours_at_the_top_Å": "O 1.87, O 1.98, O 2.22", "next_site_eV": 0.11, "neighbours_there_Å": "O 1.95, O 1.99, O 2.56", "guest_moves_Å": 2.9, "film's_largest_move_Å": 0.3, "lesser_sites_passed": 3}, {"top_eV": 0.61, "neighbours_at_the_top_Å": "O 2.03, O 2.25, O 2.41, O 2.54", "next_site_eV": 0.49, "neighbours_there_Å": "O 1.98, O 1.98, O 2.04", "guest_moves_Å": 2.2, "film's_largest_move_Å": 0.3}], "film's_bonds_changed_at_the_end": "none", "lasting_change_in_the_film_eV": 0.0}}, "cell 3": {"search": "221 pulls and 32 bands met 51 sites and 14 converged saddles, in 5,019 force calls, of which the last 3,800 gained little or nothing.", "barrier_eV": {"r²SCAN": 0.81, "r²SCAN+rVV10": 0.82, "PBEsol": 0.79, "HSE06": 0.72, "DD-PBE0": 0.71}, "r²SCAN": {"lowest_site": {"film's_bonds_changed": "none", "neighbours_Å": "O 1.96, O 1.98, O 2.25", "guest's_Bader_charge_e": 0.76, "cell's_moment_μB": 0, "highest_filled_level": {"over_the_film's_valence_edge_eV": 1.51, "share_on_the_guest": 0.87}, "film's_strain_energy_eV": 0.54, "atoms_within_3.6_Å_of_the_guest_xyz": "O -1.23 -1.49 0.32; O 1.23 1.52 0.33; O -0.10 0.25 -2.24; Si -1.60 -1.40 1.97; O 2.49 -0.25 1.68; O -0.41 -0.81 2.89; Si 1.02 2.85 -0.65; Si 2.59 1.28 1.26; Si -2.38 -2.01 -0.82; O -0.56 3.19 -0.61; Si 1.25 0.96 -2.89; O -2.18 -1.19 -2.16; O -2.81 -0.37 1.91; Si -1.40 -0.22 -3.15; O 1.57 2.30 -2.07"}, "highest_top": {"distance_from_the_lowest_site_Å": 3.0, "film's_bonds_changed_since_then": "none", "neighbours_Å": "O 2.11, O 2.13, O 2.41, O 2.43", "guest's_Bader_charge_e": 0.78, "cell's_moment_μB": 0, "highest_filled_level": {"over_the_film's_valence_edge_eV": 1.3, "share_on_the_guest": 0.88}, "lowest_empty_level": {"over_the_film's_valence_edge_eV": 4.4, "share_on_the_guest": 0.5}, "film's_strain_energy_eV": 0.52, "atoms_within_3.6_Å_of_the_guest_xyz": "O -0.81 -1.95 0.17; O 1.93 0.90 -0.09; O -0.13 -0.67 2.31; O 0.85 0.31 -2.26; Si 2.21 -0.03 -1.43; Si -0.04 -2.17 1.64; O 2.15 -1.57 -1.03; O 1.51 -2.48 1.34; Si -2.01 -2.67 -0.76"}, "hops": [{"top_eV": 0.5, "neighbours_at_the_top_Å": "O 1.96, O 2.08, O 2.38, O 2.49", "next_site_eV": 0.37, "neighbours_there_Å": "O 1.90, O 1.90", "guest_moves_Å": 1.7, "film's_largest_move_Å": 0.3}, {"top_eV": 0.81, "neighbours_at_the_top_Å": "O 2.11, O 2.13, O 2.41, O 2.43", "next_site_eV": 0.46, "neighbours_there_Å": "O 1.86, O 1.90", "guest_moves_Å": 2.5, "film's_largest_move_Å": 0.3}, {"top_eV": 0.67, "neighbours_at_the_top_Å": "O 1.88, O 2.07, O 2.17, O 2.51", "next_site_eV": 0.18, "neighbours_there_Å": "O 2.00, O 2.01, O 2.20, O 2.27", "guest_moves_Å": 3.3, "film's_largest_move_Å": 0.2, "lesser_sites_passed": 1}, {"top_eV": 0.58, "neighbours_at_the_top_Å": "O 2.04, O 2.21, O 2.26", "next_site_eV": 0.45, "neighbours_there_Å": "O 1.97, O 1.99", "guest_moves_Å": 4.4, "film's_largest_move_Å": 0.5, "lesser_sites_passed": 3}], "film's_bonds_changed_at_the_end": "none", "lasting_change_in_the_film_eV": 0.0}}, "cell 4": {"search": "183 pulls and 25 bands met 51 sites and 13 converged saddles, in 5,248 force calls, of which the last 3,863 gained little or nothing.", "barrier_eV": {"r²SCAN": 0.92, "r²SCAN+rVV10": 0.95, "PBEsol": 1.02, "HSE06": 0.66, "DD-PBE0": 0.58}, "r²SCAN": {"lowest_site": {"film's_bonds_changed": "none", "neighbours_Å": "O 1.93, O 1.93, O 2.29", "guest's_Bader_charge_e": 0.74, "cell's_moment_μB": 0, "highest_filled_level": {"over_the_film's_valence_edge_eV": 1.22, "share_on_the_guest": 0.86}, "film's_strain_energy_eV": 0.49, "atoms_within_3.6_Å_of_the_guest_xyz": "O 0.55 -1.80 -0.42; O -0.47 1.57 1.02; O -2.25 -0.40 -0.06; Si -0.01 -2.79 0.79; O 0.76 -0.70 -2.71; Si 0.30 1.50 2.52; O 0.71 0.00 2.88; Si 1.32 -1.99 -1.91; Si -1.52 2.73 0.40; Si -2.66 -1.44 1.11; O -1.64 -2.69 0.88; Si -3.15 0.69 -0.88; O 0.61 -2.45 2.21; O -2.26 -0.75 2.50; O -2.87 2.11 -0.20"}, "highest_top": {"distance_from_the_lowest_site_Å": 5.2, "film's_bonds_changed_since_then": "none", "neighbours_Å": "O 2.06, O 2.42, O 2.50", "guest's_Bader_charge_e": 0.8, "cell's_moment_μB": 0, "highest_filled_level": {"over_the_film's_valence_edge_eV": 1.14, "share_on_the_guest": 0.91}, "lowest_empty_level": {"over_the_film's_valence_edge_eV": 3.69, "share_on_the_guest": 0.62}, "film's_strain_energy_eV": 0.45, "atoms_within_3.6_Å_of_the_guest_xyz": "O 1.94 -0.38 0.56; O -0.68 -1.33 1.90; O 0.62 -2.42 -0.03; O 1.78 2.13 0.11; O -0.71 1.23 -2.55; Si 2.17 -2.00 0.29; Si -0.49 -2.76 1.09; Si 2.81 1.02 0.70; O -0.63 -1.50 -2.80; Si -0.45 -0.04 -3.55"}, "hops": [{"top_eV": 0.62, "neighbours_at_the_top_Å": "O 2.03, O 2.11, O 2.17, O 2.45", "next_site_eV": 0.36, "neighbours_there_Å": "O 1.99, O 2.02, O 2.02", "guest_moves_Å": 3.5, "film's_largest_move_Å": 0.1, "lesser_sites_passed": 2}, {"top_eV": 0.92, "neighbours_at_the_top_Å": "O 2.06, O 2.42, O 2.50", "next_site_eV": 0.46, "neighbours_there_Å": "O 1.99, O 2.02, O 2.43", "guest_moves_Å": 3.0, "film's_largest_move_Å": 0.4}, {"top_eV": 0.68, "neighbours_at_the_top_Å": "O 2.10, O 2.12, O 2.43, O 2.52", "next_site_eV": 0.09, "neighbours_there_Å": "O 1.88, O 1.90", "guest_moves_Å": 2.6, "film's_largest_move_Å": 0.3}, {"top_eV": 0.56, "neighbours_at_the_top_Å": "O 2.08, O 2.28, O 2.29, O 2.30", "next_site_eV": 0.31, "neighbours_there_Å": "O 1.86, O 1.88", "guest_moves_Å": 2.8, "film's_largest_move_Å": 0.2}], "film's_bonds_changed_at_the_end": "none", "lasting_change_in_the_film_eV": 0.0}}}, "run_times": ["further relaxations at one charge, in r²SCAN at the searches' cutoff, in our DFT code, 4 runs (109 atoms): 55 to 63 s each on one H200.", "a stretch of the search for hops, in r²SCAN at the searches' cutoff, in our DFT code, 3 runs (109 atoms): 573 to 731 s each on one H200.", "single points in r²SCAN, with the search for lower states, in our DFT code, 12 runs (108 to 109 atoms): 58 to 417 s each on 8 vCPUs (AMD EPYC).", "single points in r²SCAN, then r²SCAN+rVV10, then PBEsol, with the search for lower states, in our DFT code, 11 runs (109 atoms): 74 to 113 s each on 8 vCPUs (AMD EPYC).", "single points in HSE06, then DD-PBE0, with the search for lower states, in our DFT code, 11 runs (109 atoms): 16 to 24 s each on one H200.", "relaxations of the film with the guest taken out, in r²SCAN at the searches' cutoff, in our DFT code, 4 runs (108 atoms): 84 to 144 s each on 4 vCPUs (AMD EPYC).", "single point with r²SCAN, then the RPA, in our DFT code, 3 runs (109 atoms): 46 to 50 s each on one H200.", "a stretch of the search for hops, in r²SCAN at the searches' cutoff, in our DFT code (109 atoms): 598 s on one H100.", "bands that could complete a lower chain, in r²SCAN at the searches' cutoff, in our DFT code, 2 runs (109 atoms): 37 s each on one H100."]}